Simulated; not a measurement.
{"material": "amorphous Y₀.₇P₀.₃O₁.₈ on monolayer WSe₂", "family": "amorphous insulators on monolayer channels", "design": {"channel": "WSe2", "host": "Y", "guest": "P", "share": 0.3, "nitrogen": 0}, "what": "one periodic stack of amorphous Y₀.₇P₀.₃O₁.₈ and monolayer WSe₂, with two interfaces", "formula": "W12Y31H8O83P13Se24", "method": "A stack is periodic, with one perfect trigonal prismatic sheet of 12 formula units between the two faces of a film of the insulator. The film was melted and quenched alone by the learned potential PET-MAD, with every mass set to 25 u, and four hydrogens on each face, which extra anions balance (two H₂O in an oxide). Restraints kept it within 21 Å, the anions apart, and each hydrogen on an anion near its face. That potential, with D3's dispersion, laid the sheet on the film and set the stack's height. Then r²SCAN+rVV10 relaxed its atoms for up to about eight steps at Γ, and r²SCAN at one other k-point lined up the sheet and the film's middle by the potentials at their atoms. The insulator's edges are medians over 6 cells of the glass alone, which PET-MAD quenched and r²SCAN relaxed. They are from PBE0 with 1/ε∞ of exact exchange, in one snapshot of PET-MAD's zero-point and 300 K vibrations. The sheet is cut from the 2H crystal, as r²SCAN+rVV10 relaxes that. Its edges are the free sheet's in HSE06, each moved as spin–orbit coupling moves r²SCAN's. The code is our DFT code, but for the crystal, the spin–orbit shifts and the glass's ε∞, which are VASP's.", "check_against_measurements": {"summary": "This method failed its check, against 20 barriers for holes by photoemission on MoS₂ and WS₂ of one or more layers. A change of insulator was 1.31 eV off (root mean square), where 0.5 was allowed and predicting no change gives 1.28. The values were 1.0 eV off, and the worst, one each of TiO₂ and ZnO, 2.5 eV. Three changes of channel on silica were 0.95 eV off, against 0.57. Six conduction edges by internal photoemission were from 0.4 eV too low to 1.4 eV too high. These figures are from before hydrogen was tethered to the anions in the melt. The channel's gap, which the barrier for electrons subtracts, is unchecked, as are the density, the permittivity and the bonds.", "properties": {}}, "caveats": ["The barriers rest on the dipoles of the film's faces, which the potential and the assumed amount of hydrogen set, and the standard errors leave that out. The potential feels no long-range field, and nothing keeps a film unpolarised. So a stack's barriers are for the film's middle, between faces whose own can differ by 2 eV. An insulator that is grown on a sheet may meet it quite differently, and its screening of the sheet's gap isn't included.", "A stack has a gap if r²SCAN gives it over 0.3 eV at its one k-point. The others are averaged in, and the mean is unsound if they are the majority.", "By our own rule, a cell is partly crystallised if its cations' strongest Bragg peak is over half a perfect crystal's. Glassy ones have 0.15 to 0.4 of it, and some lie between.", "The hybrid's gaps of these glasses can miss those of real films by about 2 eV either way. Silica's is 9.9 eV against a measured 8.9 (Afanas'ev and Stesmans, 2000).", "The quick quench leaves defects in some films, such as molecules of water, or silicon with under four anions."], "this_stack": {"electron_barrier_ev": 2.919, "hole_barrier_ev": 2.379, "r2scan_gap_at_one_k_point_ev": 2.264}, "mean_of_all_stacks": {"electron_barrier_ev": 3.003, "hole_barrier_ev": 2.295, "percent_with_a_gap": 81.25}, "partly_crystallised": false, "strongest_bragg_peak_of_the_cations": 0.205, "closest_pair_across_without_hydrogen": {"atoms": "Se–O", "angstrom": 3.01}, "hydrogens_on_no_anion": 0, "oxygens_with_two_or_more_hydrogens": 3, "quench_ps": 14.1, "structure_from_learned_potential": {"lattice_angstrom": [[11.424, 0.0, 0.0], [-5.712, 9.894, 0.0], [0.0, 0.0, 25.853]], "sites_fractional": [["W", 0.1737, 0.6669, 0.06], ["Se", 0.8407, 0.3337, 0.9951], ["Se", 0.8405, 0.3336, 0.1237], ["W", 0.3401, 0.9993, 0.06], ["Se", 0.0075, 0.6684, 0.9958], ["Se", 0.007, 0.666, 0.1246], ["W", 0.1741, 0.1667, 0.0603], ["Se", 0.8389, 0.8324, 0.9977], ["Se", 0.8401, 0.8333, 0.1257], ["W", 0.3399, 0.5003, 0.0597], ["Se", 0.0062, 0.1644, 0.9962], ["Se", 0.0073, 0.1678, 0.1244], ["W", 0.5064, 0.8333, 0.0604], ["Se", 0.1738, 0.5007, 0.9952], ["Se", 0.1733, 0.4999, 0.1241], ["W", 0.5072, 0.3348, 0.0592], ["Se", 0.1739, 0.9998, 0.9967], ["Se", 0.1745, 0.0005, 0.1249], ["W", 0.6728, 0.6662, 0.0611], ["Se", 0.3395, 0.333, 0.9952], ["Se", 0.3403, 0.3338, 0.1237], ["W", 0.8392, 0.9994, 0.061], ["Se", 0.5079, 0.6673, 0.9961], ["Se", 0.5053, 0.6659, 0.1247], ["W", 0.6744, 0.1669, 0.0594], ["Se", 0.3408, 0.8334, 0.9957], ["Se", 0.3397, 0.8331, 0.1247], ["W", 0.841, 0.5005, 0.0596], ["Se", 0.5071, 0.1666, 0.9953], ["Se", 0.507, 0.1679, 0.1225], ["W", 0.0071, 0.8334, 0.061], ["Se", 0.6744, 0.5018, 0.9956], ["Se", 0.6742, 0.4991, 0.1239], ["W", 0.0074, 0.334, 0.0596], ["Se", 0.6738, 0.9991, 0.9959], ["Se", 0.6729, 0.001, 0.1246], ["Y", 0.3509, 0.1689, 0.3903], ["O", 0.0045, 0.8743, 0.9005], ["O", 0.4797, 0.3907, 0.3534], ["Y", 0.3622, 0.4779, 0.389], ["O", 0.584, 0.1734, 0.2404], ["O", 0.7375, 0.4771, 0.3144], ["O", 0.0221, 0.5303, 0.5524], ["O", 0.9833, 0.2489, 0.4982], ["Y", 0.4009, 0.8963, 0.6988], ["Y", 0.0167, 0.3568, 0.6064], ["O", 0.2276, 0.2696, 0.8162], ["Y", 0.014, 0.8707, 0.7254], ["O", 0.1164, 0.755, 0.4457], ["O", 0.8577, 0.5022, 0.8387], ["O", 0.5623, 0.2632, 0.5444], ["Y", 0.6703, 0.3964, 0.7894], ["O", 0.0287, 0.3667, 0.7716], ["Y", 0.6789, 0.544, 0.3951], ["O", 0.4368, 0.6784, 0.5561], ["O", 0.484, 0.3628, 0.8326], ["O", 0.5271, 0.003, 0.5243], ["P", 0.8939, 0.5527, 0.3202], ["Y", 0.6509, 0.8179, 0.7158], ["Y", 0.0629, 0.0893, 0.8635], ["O", 0.3577, 0.1659, 0.7737], ["O", 0.1256, 0.0096, 0.4212], ["O", 0.9302, 0.1939, 0.6745], ["Y", 0.2444, 0.945, 0.8108], ["O", 0.6327, 0.7203, 0.2599], ["Y", 0.1011, 0.1948, 0.4387], ["P", 0.6047, 0.4884, 0.6663], ["Y", 0.3475, 0.2102, 0.6874], ["P", 0.423, 0.9744, 0.3372], ["O", 0.4394, 0.9445, 0.809], ["Y", 0.1041, 0.4079, 0.3205], ["O", 0.2229, 0.517, 0.6117], ["O", 0.2731, 0.3467, 0.7093], ["O", 0.6228, 0.0191, 0.7456], ["Y", 0.3607, 0.8834, 0.4626], ["O", 0.8468, 0.7838, 0.3755], ["O", 0.073, 0.9799, 0.7978], ["P", 0.98, 0.4414, 0.7372], ["O", 0.5032, 0.1311, 0.3402], ["Y", 0.5243, 0.321, 0.2833], ["O", 0.5787, 0.3941, 0.7144], ["O", 0.1056, 0.2143, 0.5949], ["O", 0.4153, 0.0859, 0.4488], ["O", 0.4483, 0.9242, 0.2856], ["O", 0.4898, 0.1102, 0.6654], ["O", 0.8341, 0.9585, 0.882], ["O", 0.1099, 0.2554, 0.2629], ["O", 0.5784, 0.369, 0.4449], ["P", 0.4139, 0.658, 0.4977], ["Y", 0.2272, 0.6858, 0.5742], ["P", 0.7426, 0.6881, 0.5257], ["Y", 0.7909, 0.4564, 0.563], ["O", 0.5935, 0.6111, 0.6857], ["Y", 0.0264, 0.5154, 0.4604], ["O", 0.3122, 0.3018, 0.4392], ["O", 0.3072, 0.5636, 0.3217], ["O", 0.2892, 0.1497, 0.6027], ["O", 0.6799, 0.9649, 0.6493], ["P", 0.7829, 0.9727, 0.8297], ["O", 0.4585, 0.8997, 0.3795], ["O", 0.2928, 0.1299, 0.8659], ["O", 0.7173, 0.9143, 0.3365], ["O", 0.6196, 0.1912, 0.8071], ["O", 0.414, 0.5339, 0.4781], ["Y", 0.5051, 0.761, 0.3141], ["P", 0.9553, 0.6247, 0.8072], ["Y", 0.8325, 0.842, 0.298], ["O", 0.7488, 0.0863, 0.4605], ["O", 0.6411, 0.5416, 0.5415], ["O", 0.2423, 0.8859, 0.5358], ["Y", 0.0602, 0.8222, 0.375], ["P", 0.3455, 0.241, 0.8223], ["Y", 0.5955, 0.8929, 0.5725], ["O", 0.8853, 0.7044, 0.5326], ["O", 0.9538, 0.6968, 0.2974], ["O", 0.823, 0.3679, 0.7354], ["O", 0.2724, 0.6472, 0.4888], ["O", 0.034, 0.5838, 0.7662], ["O", 0.1079, 0.0711, 0.6896], ["P", 0.1615, 0.1277, 0.5741], ["O", 0.5255, 0.4617, 0.2297], ["O", 0.7084, 0.8445, 0.7986], ["Y", 0.7235, 0.1819, 0.6752], ["O", 0.8025, 0.3024, 0.6085], ["O", 0.473, 0.4074, 0.6339], ["O", 0.8128, 0.0657, 0.5546], ["O", 0.1127, 0.4104, 0.4056], ["O", 0.7268, 0.7936, 0.5564], ["O", 0.0706, 0.7379, 0.838], ["O", 0.16, 0.2348, 0.3521], ["P", 0.1507, 0.171, 0.2965], ["O", 0.2032, 0.155, 0.5168], ["O", 0.9185, 0.5715, 0.3802], ["O", 0.2746, 0.9381, 0.347], ["O", 0.7351, 0.5229, 0.64], ["O", 0.6766, 0.0238, 0.8414], ["O", 0.9584, 0.4743, 0.2984], ["Y", 0.4539, 0.3588, 0.5087], ["Y", 0.0756, 0.8922, 0.4998], ["O", 0.8721, 0.6672, 0.7738], ["O", 0.8434, 0.8588, 0.6871], ["Y", 0.9057, 0.0147, 0.6321], ["O", 0.9046, 0.087, 0.8011], ["O", 0.822, 0.3989, 0.4819], ["Y", 0.4206, 0.0575, 0.5808], ["O", 0.0426, 0.0197, 0.298], ["O", 0.2904, 0.1869, 0.2863], ["P", 0.8603, 0.1045, 0.4986], ["O", 0.4313, 0.7239, 0.7074], ["O", 0.5162, 0.7897, 0.4703], ["O", 0.9086, 0.0089, 0.4746], ["O", 0.048, 0.9785, 0.5778], ["O", 0.3911, 0.8605, 0.6163], ["O", 0.042, 0.4766, 0.6841], ["O", 0.0256, 0.2834, 0.8759], ["O", 0.219, 0.8859, 0.7306], ["Y", 0.0753, 0.2114, 0.7385], ["Y", 0.714, 0.8587, 0.4172], ["Y", 0.3626, 0.5304, 0.6684], ["O", 0.5576, 0.6608, 0.3804], ["Y", 0.6303, 0.2082, 0.474], ["O", 0.7226, 0.6981, 0.4668], ["P", 0.5873, 0.0474, 0.8002], ["H", 0.596, 0.6281, 0.2452], ["H", 0.449, 0.4448, 0.2089], ["H", 0.5427, 0.0801, 0.2541], ["H", 0.5842, 0.1659, 0.2031], ["H", 0.0211, 0.8115, 0.8794], ["H", 0.9087, 0.8437, 0.8967], ["H", 0.0188, 0.3184, 0.842], ["H", 0.0816, 0.3619, 0.8967]]}, "structure_after_r2scan": {"lattice_angstrom": [[11.424, 0.0, 0.0], [-5.712, 9.894, 0.0], [0.0, 0.0, 25.853]], "sites_fractional": [["W", 0.1705, 0.6219, 0.0621], ["Se", 0.8376, 0.2887, 0.997], ["Se", 0.8382, 0.2888, 0.1265], ["W", 0.3372, 0.9542, 0.0625], ["Se", 0.0041, 0.623, 0.9974], ["Se", 0.004, 0.6214, 0.1269], ["W", 0.1715, 0.1216, 0.0623], ["Se", 0.835, 0.7862, 0.9992], ["Se", 0.8374, 0.7888, 0.1275], ["W", 0.3373, 0.4551, 0.0624], ["Se", 0.0046, 0.1207, 0.9974], ["Se", 0.0044, 0.122, 0.1267], ["W", 0.5043, 0.7889, 0.0623], ["Se", 0.1712, 0.4555, 0.9975], ["Se", 0.17, 0.4548, 0.1267], ["W", 0.5045, 0.2896, 0.0621], ["Se", 0.1722, 0.9547, 0.9983], ["Se", 0.1712, 0.9554, 0.1274], ["W", 0.6695, 0.6204, 0.0633], ["Se", 0.3376, 0.2889, 0.9975], ["Se", 0.3372, 0.2881, 0.1269], ["W", 0.8367, 0.955, 0.0624], ["Se", 0.5046, 0.6218, 0.9979], ["Se", 0.5031, 0.6223, 0.1271], ["W", 0.6717, 0.1218, 0.0617], ["Se", 0.3377, 0.7886, 0.9975], ["Se", 0.3371, 0.7876, 0.127], ["W", 0.8377, 0.4553, 0.0619], ["Se", 0.5039, 0.1217, 0.9975], ["Se", 0.504, 0.1218, 0.1256], ["W", 0.0045, 0.7888, 0.0627], ["Se", 0.6708, 0.456, 0.9976], ["Se", 0.6716, 0.4541, 0.1272], ["W", 0.0041, 0.2882, 0.0618], ["Se", 0.6708, 0.9549, 0.9972], ["Se", 0.6708, 0.9556, 0.127], ["Y", 0.3507, 0.1806, 0.3887], ["O", 0.0046, 0.887, 0.9012], ["O", 0.4843, 0.406, 0.3528], ["Y", 0.365, 0.492, 0.3885], ["O", 0.6077, 0.1972, 0.2438], ["O", 0.7424, 0.492, 0.3133], ["O", 0.0227, 0.5431, 0.5515], ["O", 0.983, 0.2632, 0.4948], ["Y", 0.403, 0.9099, 0.6973], ["Y", 0.0174, 0.3727, 0.6087], ["O", 0.2206, 0.2747, 0.814], ["Y", 0.0174, 0.8831, 0.7205], ["O", 0.1185, 0.769, 0.4454], ["O", 0.8424, 0.5229, 0.8388], ["O", 0.5656, 0.278, 0.5434], ["Y", 0.6604, 0.4006, 0.7904], ["O", 0.0196, 0.3646, 0.7715], ["Y", 0.6833, 0.56, 0.3943], ["O", 0.435, 0.6879, 0.557], ["O", 0.4751, 0.3688, 0.8331], ["O", 0.5275, 0.0174, 0.5227], ["P", 0.8984, 0.5661, 0.3198], ["Y", 0.6536, 0.8335, 0.7146], ["Y", 0.0556, 0.0922, 0.8603], ["O", 0.3547, 0.1755, 0.772], ["O", 0.1274, 0.0229, 0.4194], ["O", 0.9298, 0.2054, 0.6731], ["Y", 0.2407, 0.9514, 0.8091], ["O", 0.6368, 0.7274, 0.2601], ["Y", 0.1029, 0.2089, 0.4369], ["P", 0.6079, 0.5026, 0.6664], ["Y", 0.3482, 0.2249, 0.6855], ["P", 0.4313, 0.989, 0.3383], ["O", 0.4355, 0.9498, 0.8063], ["Y", 0.1095, 0.4199, 0.3181], ["O", 0.2205, 0.5365, 0.6144], ["O", 0.2711, 0.3608, 0.7072], ["O", 0.624, 0.0329, 0.745], ["Y", 0.3607, 0.898, 0.4615], ["O", 0.8496, 0.797, 0.3751], ["O", 0.0701, 0.987, 0.7939], ["P", 0.9724, 0.4452, 0.74], ["O", 0.5084, 0.1457, 0.3411], ["Y", 0.5295, 0.3353, 0.2835], ["O", 0.5792, 0.4074, 0.7143], ["O", 0.1056, 0.2299, 0.5927], ["O", 0.4147, 0.1016, 0.4492], ["O", 0.4568, 0.9395, 0.2867], ["O", 0.4898, 0.1247, 0.6642], ["O", 0.8283, 0.9616, 0.8807], ["O", 0.1275, 0.2728, 0.2601], ["O", 0.5836, 0.3871, 0.4447], ["P", 0.4152, 0.6709, 0.4983], ["Y", 0.2265, 0.701, 0.5736], ["P", 0.7444, 0.7025, 0.5254], ["Y", 0.792, 0.4693, 0.5618], ["O", 0.5993, 0.6266, 0.6856], ["Y", 0.0278, 0.525, 0.4602], ["O", 0.3144, 0.3147, 0.4378], ["O", 0.3124, 0.5773, 0.3204], ["O", 0.2927, 0.1698, 0.5997], ["O", 0.6796, 0.9806, 0.6473], ["P", 0.7751, 0.9751, 0.8287], ["O", 0.4701, 0.9173, 0.3809], ["O", 0.2839, 0.1334, 0.8637], ["O", 0.7216, 0.9269, 0.335], ["O", 0.6125, 0.1969, 0.8091], ["O", 0.4137, 0.5464, 0.4781], ["Y", 0.5102, 0.7736, 0.3125], ["P", 0.9507, 0.6377, 0.8066], ["Y", 0.8376, 0.8545, 0.2972], ["O", 0.7489, 0.0992, 0.458], ["O", 0.6423, 0.5561, 0.541], ["O", 0.2431, 0.9018, 0.535], ["Y", 0.0642, 0.8346, 0.3744], ["P", 0.3386, 0.2466, 0.8209], ["Y", 0.5939, 0.9055, 0.5708], ["O", 0.8872, 0.7195, 0.5327], ["O", 0.9592, 0.7105, 0.2973], ["O", 0.8155, 0.3735, 0.7383], ["O", 0.2749, 0.6621, 0.4886], ["O", 0.0294, 0.5815, 0.7732], ["O", 0.1156, 0.0865, 0.6867], ["P", 0.1618, 0.1431, 0.5723], ["O", 0.5126, 0.4644, 0.2286], ["O", 0.6964, 0.8463, 0.7984], ["Y", 0.7223, 0.1952, 0.6744], ["O", 0.8031, 0.3162, 0.608], ["O", 0.4764, 0.4232, 0.6335], ["O", 0.8123, 0.0802, 0.552], ["O", 0.1192, 0.4238, 0.4036], ["O", 0.7284, 0.808, 0.5562], ["O", 0.0655, 0.7491, 0.8382], ["O", 0.1614, 0.2458, 0.3504], ["P", 0.1575, 0.1831, 0.2951], ["O", 0.1996, 0.1665, 0.5147], ["O", 0.9208, 0.5844, 0.3799], ["O", 0.282, 0.9485, 0.349], ["O", 0.7374, 0.5349, 0.6399], ["O", 0.6715, 0.0294, 0.841], ["O", 0.9632, 0.4876, 0.2985], ["Y", 0.4562, 0.3715, 0.5072], ["Y", 0.0765, 0.9076, 0.4985], ["O", 0.8822, 0.6845, 0.7679], ["O", 0.8466, 0.8794, 0.6856], ["Y", 0.9036, 0.0292, 0.6288], ["O", 0.8957, 0.0867, 0.7987], ["O", 0.8239, 0.4111, 0.4812], ["Y", 0.4218, 0.0726, 0.5794], ["O", 0.0461, 0.0333, 0.2949], ["O", 0.2965, 0.194, 0.2887], ["P", 0.8609, 0.1187, 0.4961], ["O", 0.4358, 0.7394, 0.7041], ["O", 0.5199, 0.8034, 0.4721], ["O", 0.9098, 0.0228, 0.4729], ["O", 0.0499, 0.9932, 0.5774], ["O", 0.3926, 0.8762, 0.6143], ["O", 0.0318, 0.4859, 0.6867], ["O", 0.0173, 0.2824, 0.8755], ["O", 0.2182, 0.8923, 0.7287], ["Y", 0.0749, 0.2186, 0.7367], ["Y", 0.7154, 0.873, 0.4162], ["Y", 0.3672, 0.5456, 0.6665], ["O", 0.56, 0.6759, 0.3804], ["Y", 0.6317, 0.2221, 0.4727], ["O", 0.7257, 0.7136, 0.4665], ["P", 0.5838, 0.055, 0.7999], ["H", 0.5973, 0.6358, 0.2449], ["H", 0.4238, 0.4484, 0.2197], ["H", 0.5628, 0.1029, 0.2562], ["H", 0.6265, 0.194, 0.2076], ["H", 0.0196, 0.8216, 0.881], ["H", 0.9076, 0.8529, 0.9001], ["H", 0.0086, 0.3169, 0.8416], ["H", 0.0778, 0.3616, 0.8953]]}, "definitions": "The barrier for holes is the channel's valence edge less the insulator's, and that for electrons is the insulator's conduction edge less the channel's. By our own rule, the glass's valence edge passes over one filled level for every 20 anions, which in oxides usually puts it 0.2 to 0.7 eV under the highest, and with nitrogen can put it further. Its conduction edge passes over up to as many empty levels that are spread over fewer than ten atoms.", "run_times": ["r²SCAN and HSE06 on the channel in our DFT code, 2 runs (3 to 12 atoms): 24 to 45 s each on 16 vCPUs (AMD EPYC, Intel Xeon).", "melt, quench and vibrations of the glass with PET-MAD, 6 runs (101 atoms): 1,452 to 2,289 s each on 4 vCPUs (AMD EPYC).", "r²SCAN relaxation of the glass in our DFT code, 6 runs (101 atoms): 129 to 437 s each on 16 vCPUs (AMD EPYC).", "levels of the glass in our DFT code, once with HSE06 and twice with dielectric-dependent PBE0, 6 runs (101 atoms): 184 to 382 s each on 16 vCPUs (AMD EPYC).", "melt and quench of the film with PET-MAD, 16 runs (135 atoms): 2,142 to 3,860 s each on 4 vCPUs (AMD EPYC).", "relaxation of the sheet on the film with PET-MAD and D3, 16 runs (171 atoms): 523 to 756 s each on 4 vCPUs (AMD EPYC).", "r²SCAN+rVV10 relaxation of the stack in our DFT code, 16 runs (171 atoms): 76 to 296 s each on 16 vCPUs (AMD EPYC, Intel Xeon)."]}